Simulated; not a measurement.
{"formula": "La3TeO7", "space_group": "Cmcm", "property": "Bader charges", "method": {"name": "r²SCAN, with Bader's analysis of the density", "program": "our DFT code", "known_error": "In our tests on over 100 crystals, our DFT code's and VASP's mean charges of an element differed by 0.01 e in the median, and by about 0.3 e at most, in perchlorates, where our DFT code's match a calculation with all the electrons."}, "notes": ["Sites are numbered by element in the order of the structure's list, and are given only where an element's atoms differ by 0.05 e or more.", "A Bader charge is not an oxidation state: in a salt it's usually smaller, and in an alloy it also counts how the atoms share the space.", "Our own script averages the atoms' charges, and gives any maximum of the density on a bond between two like atoms of a non-metal or metalloid to those atoms.", "Electrons between the atoms, as in an electride, count as an atom's unless the density has a maximum there.", "The values leave out spin–orbit coupling."], "caution": "The crystal's structure or ground state is in some doubt; see the notes after the results.", "structure": {"cell": {"a": 7.792, "b": 11.145, "c": 7.956}, "sites": [["La", "4a", 0, 0, 0], ["La", "8g", 0.2375, 0.2627, 0.25], ["Te", "4b", 0, 0.5, 0], ["O", "4c", 0, 0.1339, 0.25], ["O", "4c", 0, 0.4516, 0.25], ["O", "4c", 0, 0.8712, 0.25], ["O", "16h", 0.194, 0.3769, 0.5235]], "relaxed_in": "r²SCAN", "starting_structure": "a calculated one from the Alexandria database"}, "values": {"mean_charges_e": {"La": 2.16, "Te": 2.82, "O": -1.33}, "charges_of_unlike_sites_e": {"O1": -1.37, "O2": -1.26, "O3": -1.39, "O4": -1.32}, "mean_basin_volumes_Å3": {"La": 18.8, "Te": 11.4, "O": 15.0}}, "ground_state": {"method": "r²SCAN", "program": "our DFT code", "energy_above_hull_meV_per_atom": 86, "magnetic_order": "none"}, "notes_on_the_results": {"notes": ["The remaining notes are on the crystal's structure and ground state.", "The ground state's Fermi level lies about 0.8 eV above a gap of about 1.6 eV, with 2 electrons between them for every 22 atoms, and about 1.1 eV below a gap of about 0.9 eV, with 2 holes between them for every 22 atoms.", "By the formula's charges, its Te has a partly filled s shell, so in the real crystal those ions may split into two valences and open a gap. In our tests BaBiO₃, SrBiO₃ and BiO₂ were metals with one Bi site, but had gaps in lower forms with two."]}, "run_times": {"this_property": ["Our DFT code, r²SCAN single point with Bader charges (22 atoms, 300 k-points): 25 s on 16 vCPUs (AMD EPYC)."]}}